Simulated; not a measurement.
{"formula": "Ba2MgAu3As4", "space_group": "P-4m2", "property": "optical response and colour of a metal", "method": {"name": "r²SCAN", "program": "dft", "known_error": "In our tests on 21 metals, its reflectance near 633 nm missed the measured one by 4 percentage points in the median, but by 19 to 28 in copper, TiN and AuAl₂, and in an earlier test by 38 in VN."}, "notes": ["The spectrum is that of independent particles, without local fields or spin–orbit coupling. The free electrons' damping isn't calculated, but taken as 0.1 eV. The transitions between bands are smeared by 0.1 eV, and their lifetimes, which would smooth peaks and dips, are left out.", "A reflectance is a flat surface's at normal incidence, and the colour is that of its mirror reflection in daylight. They and ε are means over polarisations. The film is free-standing and has that mean ε, and the sunlight is AM1.5G. The sphere is far smaller than the wavelength, and a value for a range is a mean over photon energy. The dip is the lowest clear local minimum from 390 to 750 nm, and its place is only rough.", "r²SCAN puts the filled d bands of Au too high, so any transitions from them begin too low, in a true metal by some tenths of an eV.", "The lowest plasmon is taken as the first energy at which ε₁ rises through zero with an ε₂ under 2, or under 5 if that zero is sharp. The strongest peak of energy loss can lie far higher. Over 8 eV ε₁ often grazes zero, so the plasmon can be many eV wide, and another zero could have counted. Its energy hasn't been tested against measurement."], "values": {"unscreened_plasma_energy_of_free_electrons_eV": 3.75, "least_unscreened_plasma_energy_over_polarisations_eV": 0.97, "polarisation_of_plasmon_and_onset": "across c", "lowest_plasmon_eV": 11.93, "interband_onset_eV": null, "reflectance_percent": {"450 nm": 39, "550 nm": 38, "633 nm": 39, "650 nm": 40}, "permittivity_at_633_nm": {"ε1": 5.1, "ε2": 12}, "dip_in_reflectance": {"wavelength_nm": 600, "reflectance_percent": 37}, "interband_ε2": {"0.5 eV": 17, "0.75 eV": 10, "1 eV": 7.4, "1.25 eV": 7.7, "1.5 eV": 9.6, "2 eV": 11, "3 eV": 12, "5 eV": 7.4}, "colour_CIELAB": {"L*": 68, "a*": -1, "b*": -1, "C*": 1}, "sunlight_absorbed_by_an_opaque_piece_percent": 55, "daylight_through_a_10_nm_film_percent": 36, "width_of_hyperbolic_range_eV": 0.38, "absorption_of_a_small_sphere_in_water_um2_per_um3": {"400 to 700 nm": 14, "700 to 1350 nm": 8.9}, "mean_interband_ε2_from_800_to_2500_nm": 9.5}, "structure": {"cell": {"a": 4.653, "c": 10.845}, "sites": [["Ba", "2g", 0, 0.5, 0.2606], ["Mg", "1a", 0, 0, 0], ["Au", "1b", 0.5, 0.5, 0], ["Au", "2g", 0, 0.5, 0.6181], ["As", "1c", 0.5, 0.5, 0.5], ["As", "1d", 0, 0, 0.5], ["As", "2g", 0, 0.5, 0.8639]], "relaxed_in": "r²SCAN", "starting_structure": "a calculated one from the Alexandria database"}, "ground_state": {"method": "r²SCAN", "program": "dft", "energy_above_hull_meV_per_atom": 66, "magnetic_order": "none"}, "notes_on_the_results": {"notes": ["The free electrons' plasma energy is 3.75 eV (4.5 across c and 1.0 along c). The plasmon is given for light polarised across c, where the crystal conducts best. That polarisation's ε₁ first rises through zero at 1.29 eV, but with an ε₂ of 7.0 that is too damped to count as a plasmon. The lowest zero that is sharp, or has little loss, is the plasmon at 11.93 eV.", "Up to 8 eV, the mean ε₂ of the transitions between bands has a local peak of 13 at 3.3 eV. For light polarised across c, the ε₂ of the transitions between bands is already over 1 at 0.3 eV, the lowest energy that is looked at, so no onset is given. A clear window, in which it stays under 1 just above the plasmon, is looked for only where the plasmon lies under 5 eV.", "At 633 nm, depending on the polarisation, it reflects 38% across c and 42% along c, a contrast of 5 points by the unrounded values.", "Between 0.5 and 5 eV, a small sphere of it in water absorbs with its most prominent peak at 1.20 eV, where its cross-section for each volume is 13 μm² per μm³ and ε is −2.8 + 6.8i for the polarisation that absorbs most. By 5 eV that cross-section has risen further, to 59. The sphere's plasmon needs ε₁ near −3.5 and a small ε₂.", "From 0.69 eV to 1.07 eV the crystal is hyperbolic: ε₁ is negative for one polarisation and positive for another, and in both larger in size than ε₂. The loss matters least at 0.89 eV, where ε is −17 + 11i across c and 14 + 8.8i along c. Its lower end is set by the positive ε₁, and just beyond it ε is 11 + 11i along c. Its upper end is set by the negative ε₁, and just beyond it ε is −7.5 + 7.6i across c."]}, "run_times": {"this_property": ["r²SCAN single point with independent-particle optics (10 atoms, 256 k-points, 128-point k-mesh for the optics, 151 bands, k·p interpolation between the k-points): 2.0 min on 4 vCPUs (AMD EPYC)."]}}